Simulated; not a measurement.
{"formula": "Pt12Si5", "space_group": "I4/m", "property": "electric field gradients and quadrupole couplings", "method": {"name": "r²SCAN", "program": "dft", "known_error": "These runs use's own PAW data, which differ from the ground state's."}, "notes": ["The gradients are for atoms at rest. Vzz is the tensor's principal value of largest size. A site's number counts its element's sites in the structure's order.", "Spin–orbit coupling is left out, which can move the gradients at and beside Pt. In our tests it moved some heavy elements' by next to nothing, and Bi's in Bi₂Se₃ by over half.", "The remaining notes are on the crystal's structure and ground state.", "A real form can lie above another if it is made at high pressure or temperature. DFT can also misrank two forms, as r²SCAN puts rutile above anatase, and hcp Co above bcc."], "caution": "Some of these results are doubtful; see the notes after them.", "values": {"sites": {"Pt1": {"Vzz_1e21_V_per_m2": 17.4, "asymmetry": 0.38, "Vzz_axis": "along c"}, "Pt2": {"Vzz_1e21_V_per_m2": -6.19, "asymmetry": 0.42, "Vzz_axis": "at 47° to its shortest bond (to Si)"}, "Si1": {"Vzz_1e21_V_per_m2": 0.01}, "Si2": {"Vzz_1e21_V_per_m2": -4.46, "asymmetry": 0.31}}}, "structure": {"cell": {"a": 9.53, "c": 5.527}, "sites": [["Pt", "8h", 0.0552, 0.3674, 0], ["Pt", "16i", 0.1217, 0.8255, 0.2499], ["Si", "2a", 0, 0, 0], ["Si", "8h", 0.1967, 0.5768, 0]], "relaxed_in": "r²SCAN", "starting_structure": "a calculated one from the Materials Project"}, "ground_state": {"method": "r²SCAN", "program": "dft", "energy_above_hull_meV_per_atom": 122, "magnetic_order": "none"}, "notes_on_the_results": {"notes": ["By Löwdin's projections in the DFT code, Pt1's d orbitals hold 9.08 electrons, and dxy + dx²−y² − (dxz + dyz)/2 − dz² is −0.09, with z along the axis of Vzz; Pt2's d orbitals hold 9.03 electrons, and dxy + dx²−y² − (dxz + dyz)/2 − dz² is +0.07, with z along the axis of Vzz. These counts move charge from anions to cations, so they compare only between sites with like neighbours, and to about 0.03 electron. A positive imbalance makes Vzz more positive, but uneven p orbitals, which aren't counted, often outweigh it.", "The gradient at Pt1 and Pt2 is what is left of large parts that cancel.", "At Si1 and Si2, a coarser mesh of k-points may change the gradient by up to a quarter, or by 0.04 × 10²¹ V/m² where it is small.", "We haven't compared a gradient at Pt1 and Pt2 with measurement, so the known error doesn't cover it.", "At Si1 the asymmetry comes out as 0.00. Only Vzz is given as a value, and it shows only that the gradient is near zero, since in a metal so small a one may be mostly the k-mesh's noise.", "The remaining notes are on the crystal's structure and ground state.", "Another structure of this formula, one from the Materials Project in space group P4/n, lies 30 meV per atom below the crystal."]}, "run_times": {"this_property": ["r²SCAN single point with electric field gradients (17 atoms, 768 k-points): 2.1 min on 4 vCPUs (Intel Xeon).", "r²SCAN single point with electric field gradients on a coarser k-mesh as a check (17 atoms, 360 k-points): 20 s on 4 vCPUs (AMD EPYC).", "r²SCAN single point (17 atoms, 360 k-points): 14 s on 16 vCPUs (AMD EPYC).", "Together these used 13 vCPU-minutes."]}}